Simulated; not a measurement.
{"formula": "Sr3CaHf4O12", "space_group": "Pm", "property": "spontaneous polarisation and its reversal", "method": {"name": "r²SCAN, by the Berry phase along a path from a relaxed non-polar structure, at 0 K", "program": "The DFT code, with our own scripts for that structure, the path, the branch and the barrier", "known_error": "In our tests on 22 ferroelectric phases, the polarisation at 0 K was typically 28% from the one measured at finite temperature and usually too high, by half or more in all five with barriers under 5 meV per atom. At worst it was 6.6 times the measured one in SrBi₂Ta₂O₉ and 3.5 times in Sn₂P₂S₆, or 1.9 and 2.3 times other published values, which we took up only after seeing those misses. No measurement tests the barrier or the field."}, "notes": ["The polarisation is the change from the reference, a non-polar structure halfway to the reversed crystal, on the one branch that the Berry phase follows over 6 points of a path from there to the crystal, which are interpolated and not relaxed. It is the charge that this route carries, and one that moves other atoms, or turns whole molecules, can give another size or the opposite sign.", "The components add as vectors along the cell's oblique axes, and so aren't projections.", "The reference was relaxed with its symmetry held, and is given with its own axes, origin and order of sites.", "The reference is the top of the path. Another route could be easier.", "The ideal field comes from the path's steepest slope of the energy against the polarisation, with the whole crystal turning over at once. Real crystals switch at far lower fields, by moving the walls between domains, if they don't break down first.", "References were sought only in the crystal's primitive cell. An antipolar order that needs a larger cell wasn't tried, and could lie far lower, even below the crystal.", "The values leave out spin–orbit coupling.", "The remaining notes are on the crystal's structure and ground state.", "The gap in r²SCAN is typically 20 to 30% too narrow, by our tests."], "caution": "Some of these results are doubtful; see the notes after them.", "structure": {"cell": {"a": 5.718, "b": 8.121, "c": 5.782, "beta": 90.16}, "sites": [["Sr", "1a", 0, 0, 0], ["Sr", "1a", 0.4846, 0, 0.507], ["Sr", "1b", 0.4981, 0.5, 0.4436], ["Ca", "1b", 0.9856, 0.5, 0.9306], ["Hf", "2c", 0.4928, 0.2525, 0.9738], ["Hf", "2c", 0.9938, 0.2519, 0.4712], ["O", "1a", 0.5635, 0, 0.9655], ["O", "1a", 0.9202, 0, 0.4485], ["O", "1b", 0.0655, 0.5, 0.5124], ["O", "1b", 0.3994, 0.5, 0.9856], ["O", "2c", 0.2092, 0.2093, 0.757], ["O", "2c", 0.2846, 0.2158, 0.2631], ["O", "2c", 0.7085, 0.2872, 0.6882], ["O", "2c", 0.7877, 0.3009, 0.1794]], "relaxed_in": "r²SCAN", "starting_structure": "a calculated one from the Materials Project"}, "values": {"spontaneous_polarisation_μC_per_cm2": 2.1, "switching_barrier_upper_bound_meV_per_atom": 23.7, "polar_well_depth_upper_bound_meV_per_atom": 23.7, "ideal_switching_field_upper_bound_MV_per_cm": 204, "its_components_along_the_axes_μC_per_cm2": {"a": -1.0, "c": -1.9}, "quanta_between_branches_μC_per_cm2": {"a": 34.1, "c": 34.5}, "shifts_along_the_polarisation_Å": {"Sr1": -0.15, "Sr2": -0.14, "Sr3": 0.14, "Ca": 0.24, "Hf1": 0.0, "Hf2": 0.01, "O1": -0.15, "O2": 0.33, "O3": -0.39, "O4": 0.2, "O5": 0.07, "O6": 0.14, "O7": -0.17, "O8": -0.03}, "reference_band_gap_eV": 4.29, "reference_energy_above_the_crystal_meV_per_atom": 23.7, "reference_structure": {"space_group": "Cmmm", "cell": {"a": 8.062, "b": 8.097, "c": 8.286}, "sites": [["Sr", "2a", 0, 0, 0], ["Sr", "2b", 0.5, 0, 0], ["Sr", "2c", 0.5, 0, 0.5], ["Ca", "2d", 0, 0, 0.5], ["Hf", "8m", 0.25, 0.25, 0.2519], ["O", "4e", 0.25, 0.25, 0], ["O", "4f", 0.25, 0.25, 0.5], ["O", "8n", 0, 0.3074, 0.2481], ["O", "8o", 0.1904, 0, 0.2588]]}}, "ground_state": {"method": "r²SCAN", "program": "dft", "energy_above_hull_meV_per_atom": 8, "magnetic_order": "none"}, "notes_on_the_results": {"notes": ["The shifts of the crystal's sites run from the reference to the crystal, and are measured from the mean of the O atoms. The largest shift in any direction is 0.55 Å, of O.", "The path has a gap at every point that was calculated.", "The search went on to far references, which take a large shear, or a shift of over 1.2 Å for some atom or 0.56 Å as a root mean square. Their paths' values are printed only for comparison, since a real crystal may well not switch by so long a route.", "A far one, in space group P2/m, lies 316 meV per atom above the crystal. Its unrelaxed path's barrier is 316 meV per atom, and it carries 2.1 μC/cm².", "A far one, in space group P2/m, lies 347 meV per atom above the crystal. Its unrelaxed path's barrier is 347 meV per atom, and it carries 32.7 μC/cm²."]}, "run_times": {"this_property": ["r²SCAN relaxation, 5 runs (20 atoms): from 13 s (36 k-points, 7 steps) to 26 s (140 k-points, 2 steps) on 16 vCPUs (AMD EPYC), summing to 83 s.", "r²SCAN single point (20 atoms, 150 k-points): 24 s on 4 vCPUs (AMD EPYC).", "r²SCAN single point (20 atoms, 126 k-points): 15 s on 16 vCPUs (AMD EPYC).", "r²SCAN single point with band energies, 5 runs (20 atoms): from 8 s (36 k-points, bands at 30 k-points) to 22 s (36 k-points, bands at 99 k-points) on 16 vCPUs (AMD EPYC), summing to 75 s.", "r²SCAN single point with band energies, 2 runs (20 atoms): 19 s (32 k-points, bands at 4 k-points) and 24 s (36 k-points, bands at 19 k-points) on 4 vCPUs (AMD EPYC).", "r²SCAN single point with Berry-phase polarisation, 16 runs (20 atoms): from 20 s (75 k-points) to 46 s (100 k-points) on 4 vCPUs (AMD EPYC), summing to 8.9 min.", "r²SCAN single point with Berry-phase polarisation, 9 runs (20 atoms, 100 k-points): 13 to 24 s each on 16 vCPUs (AMD EPYC), summing to 3.0 min.", "The learned potential PET-OMat, screening of polarisation-switching paths (20 atoms, 2 paths): 16 s on 4 vCPUs (AMD EPYC).", "Together these used 2.2 vCPU-hours."]}}